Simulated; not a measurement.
{"formula": "La4IrPt", "space_group": "C2/c", "property": "Bader charges", "method": {"name": "r²SCAN, with Bader's analysis of the density", "program": "our DFT code", "known_error": "In our tests on over 100 crystals, our DFT code's and VASP's mean charges of an element differed by 0.01 e in the median, and by about 0.3 e at most, in perchlorates, where our DFT code's match a calculation with all the electrons."}, "notes": ["Sites are numbered by element in the order of the structure's list, and are given only where an element's atoms differ by 0.05 e or more.", "A Bader charge is not an oxidation state: in a salt it's usually smaller, and in an alloy it also counts how the atoms share the space.", "Our own script averages the atoms' charges, and gives any maximum of the density on a bond between two like atoms of a non-metal or metalloid to those atoms.", "Electrons between the atoms, as in an electride, count as an atom's unless the density has a maximum there.", "The values leave out spin–orbit coupling."], "caution": "The crystal's structure or ground state is in some doubt; see the notes after the results.", "structure": {"cell": {"a": 8.673, "b": 15.168, "c": 7.261, "beta": 126.47}, "sites": [["La", "8f", 0.2279, 0.2132, 0.2284], ["La", "8f", 0.246, 0.0359, 0.7497], ["Ir", "4e", 0, 0.0942, 0.25], ["Pt", "4e", 0, 0.5984, 0.25]], "relaxed_in": "r²SCAN", "starting_structure": "a calculated one from the Alexandria database"}, "values": {"mean_charges_e": {"La": 1.1, "Ir": -2.24, "Pt": -2.15}, "charges_of_unlike_sites_e": {"La1": 0.9, "La2": 1.3}, "mean_basin_volumes_Å3": {"La": 29.3, "Ir": 37.0, "Pt": 37.7}}, "ground_state": {"method": "r²SCAN", "program": "our DFT code", "energy_above_hull_meV_per_atom": 45, "magnetic_order": "none"}, "notes_on_the_results": {"notes": ["The remaining notes are on the crystal's structure and ground state.", "Another structure of this formula, one from Alexandria in space group P2/m, lies 25 meV per atom below the crystal."]}, "run_times": {"this_property": ["Our DFT code, r²SCAN single point with Bader charges (12 atoms, 245 k-points): 30 s on 16 vCPUs (Intel Xeon)."]}}